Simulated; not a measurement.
{"formula": "NbNiB2", "space_group": "Pnma", "property": "plasma frequency and Fermi velocity", "method": {"name": "r²SCAN", "program": "The DFT code and BoltzTraP2 26.3.1", "known_error": "In our tests on 28 metals, its plasma frequencies missed the measured ones by 13% in the median and were mostly too high, most of all in the magnets Fe and FeSn, at 1.7 and 2.6 times the measured."}, "notes": ["BoltzTraP2 interpolated the bands from 1542 irreducible k-points. The sums over the Fermi surface are at 300 K, without spin–orbit coupling. The plasma frequency is Drude's, unscreened. All electrons are taken to have one mean free path λ, which isn't calculated. Correlations that make electrons heavier are left out.", "The remaining notes are on the crystal's structure and ground state.", "A crystal with this formula and space group has been made, but this one began from another, predicted structure, and needn't have the same arrangement of atoms."], "caution": "The crystal's structure or ground state is in some doubt; see the notes after the results.", "values": {"plasma_frequency_eV": 3.69, "rms_fermi_velocity_1e5_m_per_s": 3.46, "resistivity_times_mean_free_path_1e-16_ohm_m2": 13.3, "lowest_plasma_frequency_eV": 3.62, "highest_plasma_frequency_eV": 3.83, "resistivity_times_mean_free_path_along_best_axis_1e-16_ohm_m2": 12.1, "resistivity_times_mean_free_path_along_worst_axis_1e-16_ohm_m2": 14.5}, "structure": {"cell": {"a": 5.398, "b": 3.238, "c": 8.796}, "sites": [["Nb", "4c", 0.1309, 0.25, 0.144], ["Ni", "4c", 0.1427, 0.25, 0.4427], ["B", "4c", 0.0301, 0.25, 0.6693], ["B", "4c", 0.2012, 0.25, 0.8363]], "relaxed_in": "r²SCAN", "starting_structure": "a calculated one from the Alexandria database"}, "ground_state": {"method": "r²SCAN", "program": "dft", "energy_above_hull_meV_per_atom": 11, "magnetic_order": "none"}, "notes_on_the_results": {"notes": ["The plasma frequency is 3.83 eV along c, 3.62 along b and 3.62 along a, with a root mean square of 3.69. On their own k-mesh, these sums have 0.42 states per eV and atom at the Fermi level.", "The resistivity times λ is 12.1 × 10⁻¹⁶ Ω m² along c, 13.5 along b and 14.5 along a, with a harmonic mean of 13.3.", "The remaining notes are on the crystal's structure and ground state.", "The crystal lies 11 meV per atom above another structure of this formula, one from the Materials Project in space group Pnma too but with its atoms arranged differently."]}, "run_times": {"this_property": ["r²SCAN single point with band energies, 8 runs (16 atoms, 288 k-points): from 7 s (bands at 100 k-points) to 51 s (bands at 771 k-points) on 16 vCPUs, summing to 3.4 min.", "BoltzTraP2, band interpolation and Boltzmann transport, 4 runs (16 atoms, 6 bands): from 4 s (100 irreducible k-points) to 12 s (1,542 irreducible k-points) on 4 vCPUs, summing to 24 s.", "Together these used 56 vCPU-minutes."]}}